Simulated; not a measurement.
{"formula": "Cr3MnB4", "space_group": "Pmm2", "property": "Bader charges", "method": {"name": "r²SCAN, with Bader's analysis of the density", "program": "our DFT code", "known_error": "In our tests on over 100 crystals, our DFT code's and VASP's mean charges of an element differed by 0.01 e in the median, and by about 0.3 e at most, in perchlorates, where our DFT code's match a calculation with all the electrons."}, "notes": ["Sites are numbered by element in the order of the structure's list, and are given only where an element's atoms differ by 0.05 e or more.", "A Bader charge is not an oxidation state: in a salt it's usually smaller, and in an alloy it also counts how the atoms share the space.", "Our own script averages the atoms' charges, and gives any maximum of the density on a bond between two like atoms of a non-metal or metalloid to those atoms.", "Electrons between the atoms, as in an electride, count as an atom's unless the density has a maximum there.", "The remaining notes are on the crystal's structure and ground state.", "r²SCAN puts the magnetic metals Cr, Fe and Co too low in energy beside many of their compounds, so one that has been made can seem unstable, most of all where that element is among its competing phases.", "r²SCAN can give a metal moments that are too large, or that the real one lacks, and can choose the wrong order."], "values": {"mean_charges_e": {"Cr": 0.85, "Mn": 0.69, "B": -0.81}, "charges_of_unlike_sites_e": {"B1": -0.75, "B2": -0.85, "B3": -0.82, "B4": -0.82}, "mean_basin_volumes_Å3": {"Cr": 8.7, "Mn": 8.8, "B": 7.9}}, "structure": {"cell": {"a": 2.909, "b": 2.937, "c": 7.784}, "sites": [["Cr", "1a", 0, 0, 0], ["Cr", "1b", 0, 0.5, 0.4994], ["Cr", "1c", 0.5, 0, 0.2894], ["Mn", "1d", 0.5, 0.5, 0.7873], ["B", "1a", 0, 0, 0.7105], ["B", "1b", 0, 0.5, 0.208], ["B", "1c", 0.5, 0, 0.5784], ["B", "1d", 0.5, 0.5, 0.0772]], "relaxed_in": "r²SCAN", "starting_structure": "a guess, made by putting other elements into another crystal's structure, and relaxing or resizing it with learned potentials"}, "ground_state": {"method": "r²SCAN", "program": "our DFT code", "energy_above_hull_meV_per_atom": 14, "magnetic_order": "antiferromagnetic"}, "run_times": {"this_property": ["Our DFT code, r²SCAN single point with Bader charges (16 atoms, 700 k-points, spin-polarised): 5.3 min on 16 vCPUs (AMD EPYC)."]}}